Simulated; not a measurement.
{"formula": "Ru2MnGe", "space_group": "Fm-3m", "property": "relaxed structure and ground state", "method": {"name": "r²SCAN+D3", "program": "dft", "in_general": "The crystal is relaxed with density functional theory in a plane-wave PAW code, using r²SCAN+D3, with spin. That is r²SCAN, a meta-GGA functional, with the D3(BJ) correction for dispersion forces. DFT starts from a learned potential's guess (PET-MAD or PET-OMat) where that lies near the starting structure, and from the starting structure too where the guess goes far. A few collinear magnetic orders are tried wherever a moment survives, and the relaxation keeps the starting symmetry unless such an order lowers it. All this is at 0 K, for perfectly ordered crystals, without zero-point energy, spin–orbit coupling or a Hubbard U. D3 adds an attraction between pairs of atoms, whose strength goes by their elements and their numbers of neighbours. It is used with Becke–Johnson damping and without its three-body term. D4 has one, but its pair terms differ too, since they depend on charges and have other fitted numbers. In the binding between layers, chains or molecules, that difference outweighed the triples in about half of 38 crystals that we compared. For some elements the pairs' strength can change abruptly with the number of neighbours, which put steps of up to 75 meV per atom in the energies of their measured crystals as we scaled the cells. Such steps turned up with Cr, Mn, Fe, Co, Ni, Ge, Mo, Tc, Ru, Pd, In, Sn, W, Re, Tl and Pb, though seldom with some of them.", "caveats": ["In our tests, without D3, r²SCAN made most magnetic metals' net moments too large, a few by over half. A weak moment can be several times too large, and even a large one may not be real."]}, "notes": ["In our tests, without D3, r²SCAN made most magnetic metals' net moments too large, a few by over half. A weak moment can be several times too large, and even a large one may not be real.", "The dispersion term of r²SCAN+D3 can change abruptly with an atom's number of neighbours. As we scaled measured crystals' cells, this put steps of up to 75 meV per atom in the energies of some with Mn, and of up to 5 meV per atom in the energies of some with Ge, and of up to 7 meV per atom in the energies of some with Ru. We didn't check this crystal or its elements' references for such a step. One could make its cell and energy wrong."], "caution": "Some of these results are doubtful; see the notes after them.", "structure": {"cell": {"a": 5.947}, "sites": [["Ru", "8c", 0.25, 0.25, 0.25], ["Mn", "4a", 0, 0, 0], ["Ge", "4b", 0.5, 0.5, 0.5]], "relaxed_in": "r²SCAN+D3", "starting_structure": "a calculated one from the Materials Cloud three-dimensional crystals database, as copied in the data set Massive Atomic Diversity", "before_relaxation": {"space_group": "Fm-3m", "cell": {"a": 5.924}, "sites": [["Ru", "8c", 0.25, 0.25, 0.25], ["Mn", "4a", 0, 0, 0], ["Ge", "4b", 0.5, 0.5, 0.5]]}}, "values": {"volume_Å3_per_atom": 13.14, "density_g_per_cm3": 10.41, "formation_energy_eV_per_atom": -0.378, "band_gap_eV": 0.0, "magnetic_order": "antiferromagnetic", "net_spin_moment_μB_per_formula_unit": 0.0, "largest_atomic_spin_moment_μB": 3.34}, "notes_on_the_results": {"notes": ["Relaxed Ru₂MnGe: space group Fm-3m, 4 atoms in the primitive cell, 13.14 Å³ per atom, 10.41 g/cm³", "Neighbours: Ru has 4 Mn at 2.58 Å, 4 Ge at 2.58 Å and 6 Ru at 2.97 Å. Mn has 8 Ru at 2.58 Å and 6 Ge at 2.97 Å. Ge has 8 Ru at 2.58 Å and 6 Mn at 2.97 Å.", "Formation energy: −0.378 eV per atom, from hcp Ru (space group P6_3/mmc), antiferromagnetic δ-Mn (space group Im-3m, not its usual form) and Ge (space group Fd-3m).", "Magnetism: antiferromagnetic, with no net moment. Spins are opposed in half of the Mn–Mn pairs at 4.21 Å and in all at 5.95 Å. The spins form alternating (111) layers, 3.4 Å apart. The moments within atomic spheres, whose radii are about 0.4 of each atom's shortest bond and so grow with it, are Ru ±0.08, Mn ±3.34 μB.", "This is the lowest state found from four collinear starts. On the structure relaxed from parallel spins, rougher runs with fewer k-points give the states these energies in meV per Mn, by the share of Mn–Mn pairs that are opposed: this order (half at 4.20 Å and all at 5.94 Å), −73; parallel, 0; 2/3 at 4.20 Å and none at 5.94 Å, +35; 2/3 at 4.20 Å and 1/3 at 5.94 Å, +61. With each relaxed and with the full k-points, this state lies 75 meV per Mn below parallel spins.", "This order shifts atoms by up to 0.01 Å, which is averaged out in the structure above.", "Band gap (r²SCAN+D3): none, so it is a metal. The density of states at the Fermi level, averaged over about 0.1 eV, is 0.52 per eV per atom."]}, "run_times": {"this_calculation": ["r²SCAN+D3 single point, 8 runs (spin-polarised): from 3 s (4 atoms, 6×6×6 k-mesh) to 19 s (16 atoms, 216 k-points, light settings) on 4 vCPUs (AMD EPYC), summing to 79 s.", "r²SCAN+D3 relaxation (4 atoms, 9×9×9 k-mesh, spin-polarised, 5 steps): 6 s on 4 vCPUs (AMD EPYC).", "r²SCAN+D3 relaxation, 2 runs (spin-polarised, 4 steps): 10 s (8 atoms, 392 k-points) and 14 s (4 atoms, 16×16×16 k-mesh) on 16 vCPUs (Intel Xeon).", "r²SCAN+D3 single point with band energies (8 atoms, 864 k-points, bands at 213 k-points, spin-polarised): 40 s on 16 vCPUs (Intel Xeon).", "s-dftd3, D3 dispersion energies at several volumes (4 atoms): 1 s on 4 vCPUs (Intel Xeon).", "Together these used 23 vCPU-minutes."]}}